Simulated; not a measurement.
{"formula": "Ge2Sb2Te5", "space_group": "P-3m1", "property": "Raman spectrum", "method": {"name": "harmonic modes at Γ, from force constants by displacements in r²SCAN+rVV10", "program": "The DFT code, with our own scripts for the modes and their symmetries", "known_error": "In our tests on 8 metals, half of 23 measured Raman lines were met within 2.1%, but three were 13 to 15% off."}, "notes": ["The lines' areas aren't calculated.", "The k-points can move a metal's low modes far: in our tests a denser mesh raised one by half in one metal, and made a large imaginary one real in another.", "The values leave out spin–orbit coupling."], "caution": "Some of these results are doubtful; see the notes after them.", "values": {"lines_allowed_by_symmetry": 8, "strongest_line_cm-1": null, "strongest_line_percent_of_area": null, "strongest_line_efficiency_1e-9_per_cm_per_sr": null, "total_efficiency_1e-9_per_cm_per_sr": null, "lines": [{"frequency_cm-1": 34, "symmetry": "Eg", "kinetic_energy_and_motion": "Te 58%, Ge 32%"}, {"frequency_cm-1": 45, "symmetry": "A1g", "kinetic_energy_and_motion": "Te 65%, Ge 31%"}, {"frequency_cm-1": 51, "symmetry": "Eg", "kinetic_energy_and_motion": "Te 50%, Sb 41%"}, {"frequency_cm-1": 73, "symmetry": "A1g", "kinetic_energy_and_motion": "Te 66%, Sb 31%"}, {"frequency_cm-1": 98, "symmetry": "Eg", "kinetic_energy_and_motion": "Te 50%, Sb 46%; stretches Sb–Te"}, {"frequency_cm-1": 147, "symmetry": "Eg", "kinetic_energy_and_motion": "Ge 56%, Te 41%; stretches Ge–Te"}, {"frequency_cm-1": 170, "symmetry": "A1g", "kinetic_energy_and_motion": "Sb 62%, Te 36%; stretches Sb–Te"}, {"frequency_cm-1": 190, "symmetry": "A1g", "kinetic_energy_and_motion": "Ge 63%, Te 34%; stretches Ge–Te"}], "optical_modes_by_where_symmetry_allows_them": {"Raman": "4A1g + 4Eg", "infrared": "4A2u + 4Eu"}}, "structure": {"cell": {"a": 4.212, "c": 17.708}, "sites": [["Ge", "2c", 0, 0, 0.3343], ["Sb", "2d", "1/3", "2/3", 0.1138], ["Te", "1a", 0, 0, 0], ["Te", "2d", "1/3", "2/3", 0.4136], ["Te", "2d", "1/3", "2/3", 0.7877]], "relaxed_in": "r²SCAN+rVV10", "starting_structure": "a calculated one from the Materials Project"}, "ground_state": {"method": "r²SCAN+rVV10", "program": "dft", "energy_above_hull_meV_per_atom": 29, "magnetic_order": "none"}, "notes_on_the_results": {"notes": ["In r²SCAN+rVV10 the crystal has no gap, so any laser would be in resonance.", "A separate calculation of its harmonic spectrum, by frozen waves, found no imaginary mode at its own wavevectors.", "The remaining notes are on the crystal's structure and ground state.", "Another structure of this formula, one from the Materials Project in space group P-3m1 too but with its atoms arranged differently, lies 5 meV per atom below the crystal.", "The ground state's bands, in r²SCAN+rVV10, touch or overlap only slightly, and that functional can close a real gap.", "Spin–orbit coupling takes the ground state's density of states at the Fermi level from 0.06 to 0.03 per eV per atom."]}, "run_times": {"this_property": ["r²SCAN+rVV10 finite-difference Γ-point phonons with their ground state (9 atoms, 441 k-points): 8.8 min on 16 vCPUs (AMD EPYC)."]}}